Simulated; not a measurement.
{"formula": "K2CaMnI6", "space_group": "R-3", "property": "relaxed structure and formation energy", "method": {"name": "r²SCAN+U+rVV10 (U = 1.7 eV on Mn)", "program": "our DFT code", "known_error": "On oxides and halides with a U in our tests, it missed measured formation enthalpies by 0.03 eV per atom and volumes by 2% on average. Its competing phases and elements may have used any of our builds. Put on one zero, their energies agreed within 0.13 meV per atom in nine of ten, but about one magnetic run in fifty ended in another state."}, "notes": ["A learned potential took the relaxation's first steps, and DFT finished it. No distortion of lower symmetry was looked for, except any that an order of spins or orbitals brings, so the crystal may be unstable against one.", "The values with spin–orbit coupling rest on a further run, with no atom moved and the spins started along c. All the others leave it out. In our tests on six compounds, our DFT code and VASP differed by 0.01 eV per atom on average in the coupling's effect on the formation energy.", "The hull is built from a list of measured and predicted phases of these elements, in the same method. Most of those were relaxed by a learned potential and then loosely by DFT, which in a few left the potential's cell as it was.", "The energies of the metals with a U, and of O₂, F₂ and Cl₂, each have a shift that is fitted to measured formation enthalpies.", "The formation energy is relative to bcc K, fcc Ca, Mn's fitted energy and solid I₂.", "Our list of phases has no other structure of this formula, so none was compared.", "Its gap is called direct or indirect in the zone of the magnetic cell, which is twice as large as the crystal's primitive cell and folds its bands.", "In our tests on five chlorides and bromides, the gap in r²SCAN with a U was up to 1.5 eV too narrow.", "With spin–orbit coupling a gap in r²SCAN+U+rVV10 is usually too narrow, so it needn't be nearer the real one than the gap without.", "r²SCAN+U+rVV10 can choose the wrong magnetic order, or give one to a crystal that really has none."], "caution": "Some of these results are doubtful; see the notes after them.", "values": {"formation_energy_eV_per_atom": -1.441, "energy_above_hull_meV_per_atom": 51, "band_gap_eV": 3.68, "gap_is_direct": false, "least_direct_gap_eV": 3.7, "density_g_per_cm3": 3.91, "volume_Å3_per_atom": 39.72, "magnetic_order": "antiferromagnetic", "kind_of_order_is_decided_in_this_method": true, "net_moment_μB_per_formula_unit": 0.0, "formation_energy_with_spin_orbit_eV_per_atom": -1.425, "band_gap_with_spin_orbit_eV": 3.46, "dimensions_of_bonding": 3, "is_polar": false, "nearest_neighbours_Å": {"Mn–I": 2.92, "Ca–I": 3.11, "K–I": 3.45}, "neighbours": {"K": "6 I (3 at 3.45 and 3 at 3.69 Å)", "Ca": "6 I at 3.11 Å [CaI₆ octahedron]", "Mn": "6 I at 2.92 Å [MnI₆ octahedron]", "I": "1 Mn at 2.92 Å, 1 Ca at 3.11 Å and 2 K at 3.45 and 3.69 Å"}, "lowest_mixture_of_other_formulas": [{"formula": "KCaI3", "space_group": "Cmcm", "share_of_atoms": 0.5, "formation_energy_eV_per_atom": -1.798, "structure_is_from": "the Materials Project"}, {"formula": "KMnI3", "space_group": "Pnma", "share_of_atoms": 0.5, "formation_energy_eV_per_atom": -1.186, "structure_is_by_analogy": true}], "energy_above_that_mixture_meV_per_atom": 51}, "structure": {"cell": {"a": 8.294, "c": 20.003}, "sites": [["K", "6c", 0, 0, 0.2787], ["Ca", "3a", 0, 0, 0], ["Mn", "3b", 0, 0, 0.5], ["I", "18f", 0.0137, 0.4165, 0.2484]], "relaxed_in": "r²SCAN+U+rVV10 (U = 1.7 eV on Mn)", "before_relaxation": {"source": "a calculated one from the Alexandria database", "space_group": "R-3", "cell": {"a": 8.382, "c": 20.329}, "sites": [["K", "6c", 0, 0, 0.2785], ["Ca", "3a", 0, 0, 0], ["Mn", "3b", 0, 0, 0.5], ["I", "18f", 0.0162, 0.4222, 0.2482]]}}, "notes_on_the_results": {"notes": ["Through its 6 I, Ca shares corners with 6 Mn. Through its 6 I, Mn shares corners with 6 Ca. That count leaves out K.", "The spins lie 8.2 Å or more apart and hardly couple, so they would be paramagnetic at all but the lowest temperatures.", "Occupations of the d shells' natural orbitals, out of 1 for each spin, with U = 1.7 eV on Mn: Mn, majority 1.00 × 5 and minority 0.10 × 2, 0.02 × 3.", "Its band edges weren't searched for again with spin–orbit coupling, so its gap with that may be too wide."]}, "run_times": {"relaxation_and_ground_state": ["The learned potential PET-OMat, first guess at the structure, which DFT may not use (10 atoms): 9 s on 4 vCPUs (AMD EPYC).", "Our DFT code, r²SCAN+U+rVV10 single point, 3 runs (10 atoms, spin-polarised): from 5 s (16 k-points, light settings) to 7 s (32 k-points, light settings) on 4 vCPUs (AMD EPYC), summing to 19 s.", "Our DFT code, r²SCAN+U+rVV10 single point, 3 runs (20 atoms, spin-polarised, light settings): from 6 s to 8 s (both of those: 16 k-points) on 16 vCPUs (AMD EPYC), summing to 20 s.", "Our DFT code, r²SCAN+U+rVV10 relaxation, 3 runs (spin-polarised): from 7 s (10 atoms, 3×3×3 k-mesh, 5 steps) to 59 s (20 atoms, 49 k-points, 2 steps) on 16 vCPUs, summing to 73 s.", "Our DFT code, r²SCAN+U+rVV10 single point with band energies, 6 runs (20 atoms, spin-polarised): from 14 s (49 k-points, bands at 10 k-points) to 50 s (49 k-points, bands at 19 k-points) on 16 vCPUs, summing to 2.6 min.", "Our DFT code, r²SCAN+U+rVV10+SOC single point with band energies (20 atoms, 16 k-points, bands at 7 k-points): 28 s on 16 vCPUs (AMD EPYC).", "Together these used 76 vCPU-minutes."]}}